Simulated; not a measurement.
{"formula": "SrIrP", "space_group": "P2_13", "property": "surface energy and work function", "of": {"face": "(1 1 1)", "terminations": ["Sr, with P at 0.57 Å beneath it as cut", "Ir, with 3 P at 0.24 Å beneath it as cut"]}, "method": {"name": "r²SCAN on a slab", "program": "dft", "known_error": "In our r²SCAN tests, work functions were 0.2 eV too low on average and up to 0.7 (37 faces of 16 crystals), and five elements' mean surface energies within 21% of measurement; compounds' are untested."}, "notes": ["The surface stress is rough: in our test on one face of a metal, it went from 0.8 to 1.9 N/m with the mesh and the thickness.", "The cut breaks 14.4 Sr–P (3.09 to 3.25 Å) and 4.3 Ir–P (2.28 Å) bonds per nm², for the two new faces together.", "The slab's two sides differ, so its energy and stress are their means, and any pair of numbers is in the order of the terminations.", "The slab is bare and stoichiometric. A learned potential (PET-OMat) chose its cut and starting positions, from which r²SCAN relaxed it, with its middle held. A reconstruction may have been missed, and no other thickness was tried.", "The values leave out spin–orbit coupling."], "structure": {"cell": {"a": 6.341}, "sites": [["Sr", "4a", 0.1211, 0.1211, 0.1211], ["Ir", "4a", 0.4082, 0.4082, 0.4082], ["P", "4a", 0.84, 0.84, 0.84]], "relaxed_in": "r²SCAN", "starting_structure": "a calculated one from the Materials Project", "slab": {"atoms": 36, "thickness_A": 11.0, "surface_cell": {"a": 8.97, "b": 8.97, "gamma": 60.0}}}, "values": {"mean_surface_energy_J_per_m2": 1.31, "work_function_eV": [3.35, 3.99], "mean_tensile_surface_stress_averaged_over_directions_N_per_m": 0.2, "outer_atoms_move_out_from_slab_middle_A": [{"Sr": -0.11}, {"Ir": 0.03}]}, "ground_state": {"method": "r²SCAN", "program": "dft", "energy_above_hull_meV_per_atom": 0, "magnetic_order": "none"}, "notes_on_the_results": {"notes": ["Another cut of this face gives 1.31 J/m², as the mean of its two sides."]}, "run_times": {"this_property": ["The learned potential PET-OMat, first guess at the structure, which DFT may not use (12 atoms): 11 s on 4 vCPUs (Intel Xeon).", "The learned potential PET-OMat, screening and relaxations of candidate slabs, 3 runs (at most 112 atoms): from 36 s (1 face) to 2.4 min (9 faces) on 16 vCPUs, summing to 4.5 min.", "r²SCAN relaxation in a fixed cell, 7 runs (cell with vacuum): from 44 s (36 atoms, 25 k-points, 4 steps) to 4.8 min (72 atoms, 15 k-points, 6 steps) on 16 vCPUs (AMD EPYC), summing to 13 min.", "r²SCAN single point, 11 runs: from 24 s (12 atoms, 891 k-points) to 4.3 min (72 atoms, 28 k-points, cell with vacuum) on 16 vCPUs (AMD EPYC), summing to 18 min.", "Together these used 9.6 vCPU-hours.", "These runs were for 7 cuts of its faces together."]}}